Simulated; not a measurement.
{"material": "amorphous SiO₂/largely crystalline HfO₂ with an oxide layer of 75% Be and 25% Mg", "family": "dipole layers between amorphous silica and largely crystalline hafnia", "design": {"dopant": "Be", "codopant": "Mg", "share": 25}, "added_cations_1e14_per_cm2": {"Be": 5.44, "Mg": 1.81}, "method": "Learned potentials made this structure. NEP89 quenched the two films, and PET-MAD relaxed them, and then, with every mass set to 25 u, melted the middle of the stack at 5000 K, held it at 3200 K for 4.5 ps, cooled it to 1400 K in 9 ps and then to 100 K, and relaxed it. r²SCAN at 500 eV (PAW, Γ point, dipole correction) then relaxed it for up to 12 steps, towards 0.12 eV/Å. Atoms tagged 0 stayed where the potentials put them, and those tagged 2 moved as one body. The undoped stacks' and crystalline oxides' values were calculated beforehand in the DFT code, with the same PAW files. A threshold shift is the vacuum step of a blank, which is the same stack with a layer of HfO₂, less this stack's.", "check_against_measurements": "This method missed its check: for six elements, differences between mean shifts were 0.32 V off, where 0.25 was allowed and predicting no change gives 0.44. That supports a large change's direction, and not its size. The other quantities are unchecked. No measured shift was compared for Be.", "limits": "There is no silicon channel, gate metal or fixed charge, and the layer was put at the interface by hand. The potentials have no explicit long-range electrostatics. PET-MAD's energies favour large dipoles more than r²SCAN's do, so it probably exaggerates differences between layers. The slab's free faces can set its gap. The melt's height is fixed by an assumed volume for each oxide, which the added thickness mostly repeats.", "note": "This is one small glass. Its step scatters from glass to glass by 0.6 to 1.2 V, depending on the layer, so only the mean of many is a prediction. A state's shares are as the DFT code divides it among the atoms, and another division would give other shares.", "zero_of_the_shifts": "The blank only adds HfO₂ to HfO₂, which should shift nothing, yet its vacuum step lies 0.26 ± 0.05 V from that of the stack with no layer, for an unknown cause. So the zero of these shifts is unsure by about that much, and those from the blank were mostly more negative than the measured ones.", "threshold_shift_of_all_cells_V": {"mean": 0.016, "standard_error": 0.08, "cells": 127, "mean_from_the_stack_with_no_layer": 0.277}, "r2SCAN": {"vacuum_step_hafnia_less_silica_eV": -1.155, "slab_gap_eV": 4.216, "highest_filled_state_shares": {"Si": 0.0, "O": 0.95, "Hf": 0.05, "Mg": 0.0, "Be": 0.0}, "lowest_empty_state_shares": {"Si": 0.0, "O": 0.39, "Hf": 0.61, "Mg": 0.0, "Be": 0.0}, "threshold_shift_V": -0.64, "largest_force_left_eV_per_angstrom": 0.462, "dopants": {"Be": {"effective_coordination_number": 3.09, "oxygen_bond_angstrom": 1.568, "share_of_its_oxygens_on_Si": 0.53, "share_of_its_oxygens_on_Hf": 0.47}, "Mg": {"effective_coordination_number": 4.2, "oxygen_bond_angstrom": 2.064, "share_of_its_oxygens_on_Si": 0.67, "share_of_its_oxygens_on_Hf": 0.67}}, "Si_O_Si_bridges": 40, "oxygens_on_one_Si": 16, "O_O_bonds": 0}, "structure_from_the_learned_potentials": {"cell_angstrom": [10.5, 10.5, 28.0], "elements": "Si O O Si O O Si O O O O O O O O O O O Si Si O Si O O O O Si Si O O Si O O Si Si O Si O Si Si O O O O Si Si O O O O O O O Si Si O O O Si Si Si O O Si O O O Si O O O Si O O O O Hf O O O O Hf O O O O Hf O O O O O O Hf O Hf O O Hf O O O O Hf Hf Hf Hf Hf O Hf Hf Hf Hf O Hf Hf Hf O Hf O O O O Hf O Hf O O O O O O O O O O Hf O O Hf O Hf O O O Mg Be O Be O Be O O Be O O Be Mg O Be", "tags": "0010011010001101100100001001101110110010011110000110110111001001011101011112112111121122221212222122122211212111212211221112211122121222112221121111111111111111", "positions_angstrom": [[9.808, 4.388, 6.21], [6.827, 3.411, 8.003], [9.174, 4.334, 12.856], [0.954, 9.727, 6.657], [6.502, 7.398, 5.661], [5.301, 9.839, 10.58], [2.985, 4.483, 9.333], [2.878, 5.903, 8.565], [7.926, 7.284, 10.028], [0.759, 0.532, 5.671], [5.803, 4.938, 6.213], [9.678, 7.114, 7.665], [5.14, 6.722, 9.89], [2.378, 2.633, 17.981], [9.866, 4.404, 7.824], [3.293, 8.311, 9.776], [0.952, 1.015, 10.621], [4.779, 7.23, 7.498], [6.358, 0.833, 6.645], [7.158, 2.394, 15.194], [8.28, 4.0, 5.815], [10.03, 7.358, 6.102], [0.396, 3.266, 5.717], [7.738, 0.859, 7.544], [6.519, 4.589, 10.257], [0.888, 8.255, 5.976], [6.811, 3.658, 6.407], [0.035, 5.029, 12.195], [2.905, 10.16, 11.666], [4.859, 0.7, 7.361], [10.476, 4.15, 9.325], [4.271, 8.151, 12.474], [1.303, 3.581, 15.844], [3.263, 0.778, 7.795], [5.9, 3.317, 9.359], [3.15, 4.793, 10.924], [3.914, 7.117, 8.841], [10.159, 9.804, 7.679], [4.846, 4.212, 14.545], [6.037, 6.415, 6.856], [4.265, 3.652, 8.822], [0.03, 8.225, 15.561], [6.086, 1.955, 10.176], [1.55, 3.754, 9.128], [2.788, 3.768, 12.114], [0.844, 1.93, 6.522], [7.196, 6.24, 8.015], [6.655, 10.052, 5.664], [10.175, 5.834, 5.535], [3.074, 2.255, 11.634], [10.398, 5.285, 10.551], [2.39, 1.992, 7.085], [6.774, 6.583, 11.993], [2.53, 1.018, 10.789], [7.415, 8.677, 6.058], [9.458, 1.538, 12.211], [9.062, 0.451, 9.783], [3.24, 0.923, 9.378], [9.21, 0.554, 8.191], [8.287, 7.394, 8.433], [9.921, 1.488, 10.686], [6.299, 2.237, 5.8], [8.869, 8.301, 5.414], [4.076, 9.0, 11.093], [10.222, 1.77, 7.721], [7.889, 6.52, 16.864], [1.204, 3.89, 12.45], [6.547, 6.204, 10.449], [7.6, 8.695, 7.7], [9.688, 2.945, 10.05], [2.43, 9.941, 7.325], [9.301, 6.339, 17.71], [10.161, 2.676, 18.276], [2.19, 8.442, 17.517], [5.204, 7.031, 17.373], [6.18, 9.027, 22.575], [3.256, 6.833, 17.481], [6.262, 8.514, 15.008], [2.682, 9.03, 22.577], [6.055, 2.394, 18.63], [7.386, 10.403, 11.879], [1.795, 9.289, 15.748], [3.762, 4.053, 13.342], [4.426, 6.624, 20.572], [9.454, 5.076, 18.767], [4.113, 0.89, 16.828], [4.425, 2.626, 22.149], [9.678, 6.588, 22.534], [0.928, 9.349, 20.764], [2.678, 3.775, 22.586], [8.362, 7.081, 13.799], [6.176, 1.334, 22.52], [2.443, 0.694, 14.284], [2.679, 10.464, 21.043], [0.921, 1.379, 20.564], [6.18, 10.465, 21.047], [4.424, 1.374, 20.563], [9.418, 7.782, 18.4], [9.68, 10.468, 21.05], [9.68, 9.032, 22.581], [2.854, 6.713, 15.478], [4.429, 9.347, 20.758], [7.929, 1.378, 20.567], [4.43, 7.88, 22.153], [2.613, 2.06, 15.765], [7.694, 3.408, 18.487], [0.926, 2.626, 22.154], [5.679, 9.986, 16.445], [6.173, 3.775, 22.576], [8.144, 9.288, 18.555], [8.542, 8.387, 15.257], [0.89, 4.189, 17.706], [7.931, 7.881, 22.154], [9.998, 8.391, 11.79], [6.177, 5.215, 21.053], [2.677, 5.216, 21.059], [4.567, 7.638, 14.391], [4.166, 3.454, 15.773], [0.929, 7.883, 22.158], [9.676, 1.336, 22.524], [8.278, 1.958, 14.105], [2.704, 0.333, 19.029], [1.212, 0.558, 16.548], [9.678, 5.218, 21.06], [7.932, 6.627, 20.571], [0.853, 1.056, 18.464], [9.643, 0.008, 18.926], [6.295, 1.081, 15.483], [7.929, 4.101, 20.766], [7.932, 9.349, 20.761], [2.412, 5.331, 18.532], [2.679, 6.588, 22.53], [7.746, 3.152, 16.504], [2.674, 1.333, 22.514], [0.928, 4.102, 20.772], [6.182, 6.585, 22.524], [8.147, 8.42, 12.176], [0.022, 5.833, 16.715], [4.424, 4.098, 20.761], [7.927, 2.629, 22.153], [9.676, 3.778, 22.586], [4.148, 1.782, 18.564], [6.184, 9.965, 18.596], [0.924, 6.629, 20.576], [7.842, 9.669, 16.671], [7.344, 5.43, 13.51], [8.318, 0.552, 13.028], [0.558, 6.33, 13.048], [6.302, 0.495, 10.839], [6.599, 5.053, 18.689], [0.591, 7.944, 12.752], [5.377, 5.755, 14.5], [6.349, 3.547, 14.261], [6.476, 6.199, 17.623], [8.661, 9.697, 13.811], [1.643, 8.803, 13.599], [2.323, 10.113, 13.198], [0.899, 6.389, 15.043], [3.907, 9.162, 15.535], [9.072, 2.78, 13.073]]}, "structure_after_r2SCAN": {"cell_angstrom": [10.5, 10.5, 28.0], "elements": "Si O O Si O O Si O O O O O O O O O O O Si Si O Si O O O O Si Si O O Si O O Si Si O Si O Si Si O O O O Si Si O O O O O O O Si Si O O O Si Si Si O O Si O O O Si O O O Si O O O O Hf O O O O Hf O O O O Hf O O O O O O Hf O Hf O O Hf O O O O Hf Hf Hf Hf Hf O Hf Hf Hf Hf O Hf Hf Hf O Hf O O O O Hf O Hf O O O O O O O O O O Hf O O Hf O Hf O O O Mg Be O Be O Be O O Be O O Be Mg O Be", "tags": "0010011010001101100100001001101110110010011110000110110111001001011101011112112111121122221212222122122211212111212211221112211122121222112221121111111111111111", "positions_angstrom": [[9.808, 4.388, 6.21], [6.827, 3.411, 8.003], [8.992, 4.441, 12.737], [0.954, 9.727, 6.657], [6.502, 7.398, 5.661], [5.176, 9.838, 10.528], [2.994, 4.498, 9.361], [2.878, 5.903, 8.565], [7.85, 7.3, 10.026], [0.759, 0.532, 5.671], [5.803, 4.938, 6.213], [9.678, 7.114, 7.665], [5.102, 6.738, 9.911], [1.619, 2.904, 17.578], [9.866, 4.404, 7.824], [3.212, 8.324, 9.676], [0.864, 1.062, 10.607], [4.779, 7.23, 7.498], [6.358, 0.833, 6.645], [6.631, 2.428, 14.873], [8.28, 4.0, 5.815], [10.03, 7.358, 6.102], [0.396, 3.266, 5.717], [7.738, 0.859, 7.544], [6.483, 4.609, 10.258], [0.888, 8.255, 5.976], [6.811, 3.658, 6.407], [-0.174, 5.1, 12.068], [2.78, 10.187, 11.577], [4.859, 0.7, 7.361], [10.455, 4.181, 9.311], [4.019, 8.11, 12.336], [0.737, 3.901, 15.444], [3.263, 0.778, 7.795], [5.886, 3.344, 9.35], [3.168, 4.808, 10.973], [3.914, 7.117, 8.841], [10.159, 9.804, 7.679], [4.378, 4.299, 14.609], [6.037, 6.415, 6.856], [4.265, 3.652, 8.822], [-0.275, 8.488, 15.433], [6.018, 1.968, 10.137], [1.543, 3.783, 9.186], [2.573, 3.764, 12.056], [0.844, 1.93, 6.522], [7.196, 6.24, 8.015], [6.655, 10.052, 5.664], [10.175, 5.834, 5.535], [2.991, 2.3, 11.554], [10.263, 5.382, 10.427], [2.39, 1.992, 7.085], [6.674, 6.637, 12.034], [2.438, 1.06, 10.734], [7.415, 8.677, 6.058], [9.331, 1.654, 12.178], [9.029, 0.474, 9.774], [3.202, 0.948, 9.363], [9.21, 0.554, 8.191], [8.287, 7.394, 8.433], [9.839, 1.547, 10.674], [6.299, 2.237, 5.8], [8.869, 8.301, 5.414], [3.924, 9.024, 11.009], [10.222, 1.77, 7.721], [7.007, 5.79, 16.203], [0.984, 3.931, 12.227], [6.502, 6.214, 10.496], [7.6, 8.695, 7.7], [9.635, 2.99, 10.009], [2.43, 9.941, 7.325], [8.359, 6.198, 17.023], [9.448, 2.918, 17.899], [1.804, 8.79, 17.3], [4.66, 7.165, 17.006], [5.393, 9.293, 22.116], [2.727, 7.107, 17.378], [5.804, 8.639, 14.845], [1.895, 9.296, 22.118], [5.343, 2.434, 18.264], [7.239, 10.485, 11.736], [1.378, 9.61, 15.52], [3.198, 3.831, 13.552], [3.64, 6.89, 20.113], [8.681, 5.305, 18.334], [3.403, 1.071, 16.429], [3.638, 2.892, 21.69], [8.891, 6.854, 22.074], [0.142, 9.615, 20.304], [1.891, 4.041, 22.127], [8.113, 7.357, 13.874], [5.389, 1.6, 22.06], [1.956, 0.892, 13.96], [1.892, 10.73, 20.584], [0.134, 1.644, 20.104], [5.394, 10.731, 20.587], [3.637, 1.64, 20.104], [8.147, 7.815, 17.268], [8.893, 10.734, 20.59], [8.893, 9.298, 22.122], [2.352, 6.876, 15.413], [3.642, 9.613, 20.298], [7.142, 1.644, 20.108], [3.643, 8.146, 21.694], [2.011, 2.367, 15.335], [6.961, 3.441, 18.191], [0.139, 2.892, 21.694], [5.08, 10.251, 16.05], [5.386, 4.041, 22.117], [7.317, 9.429, 18.154], [8.257, 8.795, 15.19], [0.208, 4.417, 17.333], [7.144, 8.147, 21.695], [9.763, 8.51, 11.67], [5.39, 5.481, 20.593], [1.89, 5.482, 20.6], [4.096, 7.747, 14.293], [3.716, 3.662, 15.926], [0.142, 8.148, 21.699], [8.89, 1.602, 22.065], [7.782, 2.117, 13.785], [1.932, 0.633, 18.585], [0.561, 0.889, 16.108], [8.892, 5.484, 20.601], [7.145, 6.892, 20.112], [0.076, 1.28, 18.012], [8.92, 0.1, 18.485], [5.57, 1.228, 14.868], [7.142, 4.366, 20.307], [7.146, 9.615, 20.302], [1.672, 5.584, 18.222], [1.892, 6.853, 22.07], [7.191, 2.902, 16.299], [1.888, 1.599, 22.055], [0.141, 4.368, 20.312], [5.395, 6.851, 22.065], [7.939, 8.533, 12.122], [-0.767, 5.9, 16.192], [3.637, 4.364, 20.302], [7.14, 2.895, 21.694], [8.889, 4.043, 22.126], [3.39, 2.073, 18.099], [5.443, 10.097, 18.2], [0.138, 6.895, 20.116], [7.23, 10.16, 16.356], [6.91, 5.775, 13.898], [8.095, 0.727, 12.85], [0.342, 6.431, 12.862], [6.154, 0.522, 10.745], [5.766, 5.093, 18.351], [0.383, 8.02, 12.554], [4.774, 5.847, 14.366], [5.883, 3.756, 14.202], [5.7, 6.056, 17.154], [8.473, 9.959, 13.69], [1.378, 8.882, 13.419], [2.019, 10.198, 13.006], [0.444, 6.59, 14.844], [3.421, 9.38, 15.186], [8.78, 2.93, 12.922]]}, "run_times": ["melt and quench of 2 cells with the learned potential PET-MAD, 64 runs (160 atoms): 1,995 to 9,053 s each on 4 vCPUs (AMD EPYC, Intel Xeon).", "r²SCAN relaxation, 128 runs (160 atoms): 138 to 1,126 s each on 16 vCPUs (AMD EPYC, Intel Xeon).", "HSE06 single point, 4 runs (160 atoms): 583 to 738 s each on 16 vCPUs (Intel Xeon)."]}